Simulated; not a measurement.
{"subject": "Diffusion of one In adatom at a close-packed step of Ir(100)", "series": ["Adatoms at a close-packed step of Ir(100), in which the adatom changes", "In adatoms at a close-packed step of metals' fcc (100) faces, in which the substrate's metal changes"], "substrate": "The cell has Ir₈₀ and one adatom, in 10.84 × 12.42 Å at 84°, and is 23.5 Å high. It was cut from the fcc crystal (a = 3.834 Å in r²SCAN+rVV10), with close-packed rows along x, and its lowest 40 atoms are held. The slab is the vicinal (9 1 1) face, whose straight steps have no kinks and lie only four or five rows apart. The clean slab was relaxed in each semilocal method, also from one random shake, which found nothing lower by over 0.02 eV. No other reconstruction was tried, whatever the real face does.", "method": {"r²SCAN+rVV10": "Plane-wave PAW in the DFT code, with a cutoff of 570 eV (the middle of a smooth one), 3 × 3 k-points centred on Γ, Gaussian smearing of 0.15 eV extrapolated to zero, and a dipole correction. Sites and saddles were run without spin, unless a test of each found a lower magnetic state. Each site and saddle is converged to 0.03 eV/Å on DFT's own forces, and each saddle's DFT curvature along its path is negative or nearly zero, unless a doubt says otherwise. Forces had an SCF tolerance of 1e-6 eV an atom, which is looser than the default. Each energy had the default, and the program's search for lower electronic states.", "PBEsol": "Converged in the same way at its own lattice constant (-0.1%), with a cutoff of 420 eV. Its points began at r²SCAN+rVV10's, and it had no search of its own for other sites or paths.", "RPBE": "Converged in the same way at its own lattice constant (+1.4%), with a cutoff of 420 eV. Its points began at r²SCAN+rVV10's, and it had no search of its own for other sites or paths.", "search": "The learned potential PET-MAD-S v1.6.0 and then PET-OMAD-S v1.0.0, corrected to this case's 30 r²SCAN+rVV10 points, proposed the structures. From 23 unlike places it found 4 sites and traced 6 paths between sites, and 1 exchange with one surface atom, of which DFT followed the lowest if it came within about 0.6 eV of the hops. Every energy here is DFT's, but which sites a saddle joins, and the stability of each point in other directions, rest on that corrected potential. An exchange that DFT didn't follow can still end far below the adatom's lowest site.", "left_out": "The energies have no zero-point or thermal part, and no spin–orbit coupling. The cell is neutral, and the surface has no defects but those named."}, "known_errors": ["Against 5 measured barriers along steps, r²SCAN+rVV10's median error is 35% (0.27 eV), and against 10 measured Ehrlich–Schwoebel barriers it is 0.15 eV (120% of their mean size), with 0.68 eV the worst. PBEsol's are 39% and 136%, and RPBE's 30% and 98%. Always guessing the median measured value would err by 18% and 0.05 eV (44%), so both miss our marks. It was noticed afterwards that one measured descent probably counts from a trap at the step's brink. Counted so, r²SCAN+rVV10's median error falls to 0.10 eV (85%), which still misses. Real steps have kinks, at which descent can be easier. On flat faces, mostly of metals, r²SCAN+rVV10's barriers have a median error of 26% against 87 measurements, which misses our mark of 20%.", "Against 26 measured adsorption energies of metal atoms, nearly all on metals, r²SCAN+rVV10's median error is 26% (0.53 eV; always guessing the measured median gives 15%), and it binds too strongly in 21. That misses our mark of 10%.", "A harder search from other starts, begun on another potential, was made for 7 random cases of this sort (1 slower one had not ended, and may do worse). It changed none of 27 barriers by over 0.03 eV, and 1 more had a value in only one of the searches. Rearranged structures are only met by chance, and it met one over 0.1 eV below the usual search's lowest in none of those cases.", "In 4 random cases at steps, one more layer with a finer k-mesh and more vacuum changed barriers by a mean of 0.02 eV (4% of their mean size) and at most 0.05 eV, and adsorption energies by a mean of 0.01 eV (1% or less of their mean size) and at most 0.01 eV. It changed one case's Ehrlich–Schwoebel barriers by more, from +0.09 to -0.06 eV by a hop, and from -0.07 to -0.16 by exchange. Wider terraces weren't tried. "], "meanings": "An adsorption energy is from the clean slab and the free atom, and is negative where the atom binds. The terrace's hop runs along the step, between the first and second rows behind the edge's own. A barrier for descending counts from the lowest site at the brink, or from the terrace's if the brink has none. An Ehrlich–Schwoebel barrier is the descent's saddle less that of the terrace's hop. In an exchange the adatom takes the place of an atom of the edge, and pushes it out to the step's foot. Exchange on the terrace and along the foot isn't covered, though on some (100) faces it is the terrace's easier move.", "energies_eV": {"barrier for hopping on the terrace": {"r²SCAN+rVV10": 0.611, "PBEsol": 0.61, "RPBE": 0.431}, "barrier for hopping along the step's foot": {"r²SCAN+rVV10": 0.457, "PBEsol": 0.446, "RPBE": 0.359}, "barrier for descending by a hop": {"r²SCAN+rVV10": 0.856, "PBEsol": 0.845, "RPBE": 0.619}, "Ehrlich–Schwoebel barrier, by a hop": {"r²SCAN+rVV10": 0.307, "PBEsol": 0.265, "RPBE": 0.217}, "energy at the step's foot, from the terrace": {"r²SCAN+rVV10": -0.295, "PBEsol": -0.287, "RPBE": -0.191}, "adsorption energy at the step's foot": {"r²SCAN+rVV10": -4.917, "PBEsol": -4.797, "RPBE": -3.75}}, "agreement_between_methods": ["The barrier for hopping along the step's foot spans 0.098 eV among these 3 methods, or 23% of their mean size.", "The adsorption energy at the step's foot spans 1.167 eV among these 3 methods, or 26% of their mean size.", "They agree on the sign of each energy that more than one of them gives."], "rates_per_second": {"about": "At 25, 100, 250 and 400 °C, for crossing one copy of that saddle from the site that its barrier counts from, by transition-state theory with no tunnelling or recrossing. Every method takes r²SCAN+rVV10's prefactors, which treat the adatom alone, on a held slab, as a quantum harmonic oscillator. The prefactors haven't been checked against measurements, and an error of 0.1 eV in a barrier changes a rate 49-fold at 25 °C and 5.6-fold at 400 °C.", "hopping on the terrace": {"prefactor": "4.0e12, 4.0e12, 3.9e12, 3.9e12 (from vibrations of 2.8, 2.8 and 4.1 THz at the site, and 2.2 and 3.8 THz across the saddle)", "r²SCAN+rVV10": "1.9e2, 2.2e4, 5.1e6, 1.0e8", "PBEsol": "1.9e2, 2.3e4, 5.2e6, 1.1e8", "RPBE": "2.1e5, 6.0e6, 2.8e8, 2.3e9", "fastest_over_slowest": "1.1e3, 2.7e2, 54, 22"}, "hopping along the step's foot": {"prefactor": "2.9e12, 2.9e12, 2.8e12, 2.8e12 (from vibrations of 2.3, 3.4 and 3.9 THz at the site, and 2.7 and 4.1 THz across the saddle)", "r²SCAN+rVV10": "5.4e4, 1.9e6, 1.1e8, 1.1e9", "PBEsol": "8.3e4, 2.7e6, 1.4e8, 1.3e9", "RPBE": "2.4e6, 4.0e7, 9.9e8, 5.8e9", "fastest_over_slowest": "45, 21, 8.8, 5.4"}, "descending by a hop": {"prefactor": "4.2e12, 4.1e12, 4.1e12, 4.1e12 (from vibrations of 2.8, 2.8 and 4.1 THz at the site, and 2.0 and 3.8 THz across the saddle)", "r²SCAN+rVV10": "1.4e-2, 1.1e1, 2.3e4, 1.6e6", "PBEsol": "2.2e-2, 1.6e1, 3.0e4, 1.9e6", "RPBE": "1.4e2, 1.8e4, 4.5e6, 9.6e7", "fastest_over_slowest": "1.0e4, 1.6e3, 1.9e2, 59"}}, "sites_and_saddles_in_r²SCAN+rVV10": {"terrace site": {"nearest_neighbours_A": "2 Ir at 2.73, 2 Ir at 2.74", "distance_beyond_the_edge's_row_A": -4.02, "height_over_the_edge's_row_A": 2.02, "most_displaced_atom_of_the_slab": "Ir, by 0.05 Å", "adatom's_Bader_charge_e": 0.61, "adatom's_Hirshfeld_moment_muB": 0.0, "change_in_the_work_function_eV": -0.39, "atoms_around_the_adatom_A": "In 0.00 0.00 0.00; Ir 1.38 -1.08 -2.10; Ir -1.38 -1.08 -2.10; Ir -1.38 1.66 -1.70; Ir 1.38 1.66 -1.70; Ir 0.00 0.54 -3.70"}, "saddle on the terrace": {"energy_over_the_terrace_site_eV": 0.611, "nearest_neighbours_A": "2 Ir at 2.68", "distance_beyond_the_edge's_row_A": -4.01, "height_over_the_edge's_row_A": 2.39, "most_displaced_atom_of_the_slab": "Ir, by 0.04 Å", "adatom's_Bader_charge_e": 0.57, "adatom's_Hirshfeld_moment_muB": 0.0, "change_in_the_work_function_eV": -0.42, "adatom's_rough_share_of_the_motion_along_the_path": 0.99, "atoms_around_the_adatom_A": "In 0.00 0.00 0.00; Ir 0.00 -1.03 -2.48; Ir 0.00 1.70 -2.08; Ir -2.72 1.67 -2.08; Ir -2.72 -1.00 -2.47; Ir 2.72 -1.00 -2.47; Ir 2.72 1.67 -2.09"}, "site at the brink": {"energy_over_the_terrace_site_eV": 0.062, "nearest_neighbours_A": "2 Ir at 2.73, 2 Ir at 2.75", "distance_beyond_the_edge's_row_A": -1.3, "height_over_the_edge's_row_A": 1.98, "most_displaced_atom_of_the_slab": "Ir, by 0.05 Å", "adatom's_Bader_charge_e": 0.59, "adatom's_Hirshfeld_moment_muB": 0.0, "change_in_the_work_function_eV": -0.4, "atoms_around_the_adatom_A": "In 0.00 0.00 0.00; Ir -1.38 -1.10 -2.08; Ir 1.38 -1.11 -2.08; Ir -1.38 1.62 -1.74; Ir 1.38 1.62 -1.74; Ir 0.00 0.51 -3.71"}, "saddle of the descent by a hop": {"energy_over_the_terrace_site_eV": 0.918, "nearest_neighbours_A": "2 Ir at 2.68", "distance_beyond_the_edge's_row_A": 1.31, "height_over_the_edge's_row_A": 1.92, "most_displaced_atom_of_the_slab": "Ir, by 0.03 Å", "adatom's_Bader_charge_e": 0.56, "adatom's_Hirshfeld_moment_muB": 0.0, "change_in_the_work_function_eV": -0.47, "adatom's_rough_share_of_the_motion_along_the_path": 0.99, "atoms_around_the_adatom_A": "In 0.00 0.00 0.00; Ir 1.38 -0.99 -2.08; Ir -1.38 -0.98 -2.08; Ir 0.00 0.68 -3.55; Ir 2.72 0.68 -3.55; Ir -2.72 0.68 -3.55; Ir 0.00 -2.06 -4.06"}, "site at the step's foot": {"energy_over_the_terrace_site_eV": -0.295, "nearest_neighbours_A": "3 Ir at 2.79, 2 Ir at 2.81", "distance_beyond_the_edge's_row_A": 2.81, "height_over_the_edge's_row_A": 0.27, "most_displaced_atom_of_the_slab": "Ir, by 0.07 Å", "adatom's_Bader_charge_e": 0.66, "adatom's_Hirshfeld_moment_muB": 0.0, "change_in_the_work_function_eV": -0.23, "atoms_around_the_adatom_A": "In 0.00 0.00 0.00; Ir 0.00 -2.71 -0.65; Ir -1.38 1.59 -1.83; Ir 1.37 1.59 -1.83; Ir -1.39 -1.09 -2.19; Ir 1.39 -1.09 -2.19; Ir 0.00 0.54 -3.87; Ir -2.73 -2.74 -0.69; Ir 2.74 -2.74 -0.69"}, "saddle along the step's foot": {"energy_over_the_terrace_site_eV": 0.162, "nearest_neighbours_A": "1 Ir at 2.67, 1 Ir at 2.75, 2 Ir at 2.96", "distance_beyond_the_edge's_row_A": 2.6, "height_over_the_edge's_row_A": 0.56, "most_displaced_atom_of_the_slab": "Ir, by 0.14 Å", "adatom's_Bader_charge_e": 0.64, "adatom's_Hirshfeld_moment_muB": 0.0, "change_in_the_work_function_eV": -0.24, "adatom's_rough_share_of_the_motion_along_the_path": 0.98, "atoms_around_the_adatom_A": "In 0.00 0.00 0.00; Ir -0.01 -0.87 -2.53; Ir -0.01 1.82 -2.06; Ir 1.36 -2.46 -0.92; Ir -1.37 -2.46 -0.92; Ir 2.72 -0.82 -2.40; Ir -2.73 -0.82 -2.40; Ir 2.71 1.82 -2.11; Ir -2.73 1.82 -2.11"}}, "clean_surface": {"work_function_eV": {"r²SCAN+rVV10": 5.59, "PBEsol": 5.56, "RPBE": 5.28}}, "free_atom": {"moment_muB": {"r²SCAN+rVV10": 1.0, "PBEsol": 1.0, "RPBE": 1.0}}, "run_times": ["r²SCAN+rVV10 relaxation of a bulk metal in the DFT code (1 atoms): 12 s on 8 vCPUs (AMD EPYC).", "r²SCAN+rVV10 relaxation of a clean slab (80 atoms): 917 s on 16 vCPUs (AMD EPYC).", "search for sites and paths on the learned potential PET-MAD-S v1.6.0 (81 atoms): 256 s on 8 vCPUs (Intel Xeon).", "r²SCAN+rVV10 single points that steer the search in the DFT code, 4 runs (81 atoms): 18 to 22 s each on one H100.", "search for sites and paths on the learned potential PET-OMAD-S v1.0.0, corrected to the DFT points so far, 2 runs (81 atoms): 203 to 231 s each on 8 vCPUs (Intel Xeon).", "r²SCAN+rVV10 points that settle a minimum, and its search for lower states, in the DFT code, 3 runs (81 atoms): 54 to 68 s each on one H100.", "r²SCAN+rVV10 points that settle a saddle, and its search for lower states, in the DFT code, 3 runs (81 atoms): 57 to 70 s each on one H100.", "r²SCAN+rVV10 single point of a clean slab, with the search for lower states, in the DFT code (80 atoms): 865 s on 16 vCPUs (AMD EPYC).", "r²SCAN+rVV10 states of a free atom in the DFT code (1 atoms): 224 s on 8 vCPUs (AMD EPYC).", "r²SCAN+rVV10 single points for the adatom's vibrations in the DFT code, 6 runs (81 atoms): 29 to 36 s each on one H100.", "PBEsol relaxation of a bulk metal in the DFT code (1 atoms): 8 s on 8 vCPUs (AMD EPYC).", "PBEsol relaxation of a clean slab, 2 runs (80 atoms): 46 to 311 s each on 16 vCPUs (AMD EPYC).", "PBEsol single point of a clean slab, with the search for lower states, in the DFT code (80 atoms): 323 s on 16 vCPUs (AMD EPYC).", "PBEsol states of a free atom in the DFT code (1 atoms): 49 s on 8 vCPUs (AMD EPYC).", "PBEsol points that settle a minimum, and its search for lower states, in the DFT code, 3 runs (81 atoms): 36 to 71 s each on one H100.", "PBEsol points that settle a saddle, and its search for lower states, in the DFT code, 3 runs (81 atoms): 34 to 41 s each on one H100.", "RPBE relaxation of a bulk metal in the DFT code (1 atoms): 9 s on 8 vCPUs (AMD EPYC).", "RPBE relaxation of a clean slab, 2 runs (80 atoms): 50 to 303 s each on 16 vCPUs (AMD EPYC).", "RPBE single point of a clean slab, with the search for lower states, in the DFT code (80 atoms): 371 s on 16 vCPUs (AMD EPYC).", "RPBE states of a free atom in the DFT code (1 atoms): 86 s on 8 vCPUs (AMD EPYC).", "RPBE points that settle a minimum, and its search for lower states, in the DFT code, 3 runs (81 atoms): 27 to 33 s each on one H100.", "RPBE points that settle a saddle, and its search for lower states, in the DFT code, 3 runs (81 atoms): 33 to 45 s each on one H100."]}